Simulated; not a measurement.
{"formula": "Lu7Ni2Te2", "space_group": "Imm2", "property": "Bader charges", "method": {"name": "r²SCAN, with Bader's analysis of the density", "program": "our DFT code", "known_error": "In our tests on over 100 crystals, our DFT code's and VASP's mean charges of an element differed by 0.01 e in the median, and by about 0.3 e at most, in perchlorates, where our DFT code's match a calculation with all the electrons."}, "notes": ["Sites are numbered by element in the order of the structure's list, and are given only where an element's atoms differ by 0.05 e or more.", "A Bader charge is not an oxidation state: in a salt it's usually smaller, and in an alloy it also counts how the atoms share the space.", "Our own script averages the atoms' charges, and gives any maximum of the density on a bond between two like atoms of a non-metal or metalloid to those atoms.", "Electrons between the atoms, as in an electride, count as an atom's unless the density has a maximum there.", "The values leave out spin–orbit coupling."], "caution": "The crystal's structure or ground state is in some doubt; see the notes after the results.", "structure": {"cell": {"a": 3.793, "b": 15.053, "c": 9.382}, "sites": [["Lu", "2a", 0, 0, 0], ["Lu", "4d", 0, 0.1349, 0.4164], ["Lu", "4d", 0, 0.3139, 0.6215], ["Lu", "4d", 0, 0.3543, 0.2725], ["Ni", "4d", 0, 0.2363, 0.9307], ["Te", "2a", 0, 0, 0.6604], ["Te", "2b", 0, 0.5, 0.7645]], "relaxed_in": "r²SCAN", "starting_structure": "a measured one from the Crystallography Open Database"}, "values": {"mean_charges_e": {"Lu": 1.18, "Ni": -2.52, "Te": -1.6}, "charges_of_unlike_sites_e": {"Lu1": 0.97, "Lu2": 1.31, "Lu3": 1.11, "Lu4": 1.22, "Te1": -1.56, "Te2": -1.64}, "mean_basin_volumes_Å3": {"Lu": 19.3, "Ni": 29.8, "Te": 36.4}}, "ground_state": {"method": "r²SCAN", "program": "our DFT code", "energy_above_hull_meV_per_atom": 0, "magnetic_order": "ferromagnetic", "kind_of_order_is_decided_in_this_method": false}, "notes_on_the_results": {"notes": ["The remaining notes are on the crystal's structure and ground state.", "The magnetic order is undecided, since the lowest states are too close to rank with confidence. DFT often gives a metal weak moments that the real one lacks, so this one's may not be real."]}, "run_times": {"this_property": ["Our DFT code, r²SCAN single point with Bader charges (11 atoms, 320 k-points, spin-polarised): 2.2 min on 16 vCPUs (AMD EPYC)."]}}